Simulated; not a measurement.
{"formula": "Ge2P2S6", "space_group": "Pc", "property": "point defect", "of": {"defect": "Se on S's site", "site": ["S", "2a", 0.2018, 0.0715, 0.3388]}, "method": {"name": "HSE06 supercell at one k-point, with the atoms held where r²SCAN+rVV10 left them after a search in PBEsol, and corrected for its size", "program": "VASP 6.6.1, with our DFT code for the band gap and the permittivities, and pydefect 0.10.1 for the correction"}, "notes": ["VASP then ran HSE06 on six of the defect's structures and on the perfect cell, with the atoms held. Those are the states that were stable in r²SCAN or might become so, and the hybrid hasn't tested any other charge. The valence-band top is the perfect cell's highest level, moved by r²SCAN's step from its k-point to the true top, and the gap of 2.9 eV is HSE06's by our DFT code.", "An electron that might trap itself beside it wasn't sought. Only the nearest neighbours are listed, so longer bonds may be left out.", "The remaining notes are on the crystal's structure and ground state.", "The gap in r²SCAN+rVV10 is typically 20 to 30% too narrow, by our tests."], "caution": "Some of these results are doubtful; see the notes after them.", "structure": {"cell": {"a": 6.398, "b": 7.442, "c": 11.456, "beta": 123.29}, "sites": [["Ge", "2a", 0, 0.0947, 0], ["Ge", "2a", 0.4294, 0.3554, 0.4645], ["P", "2a", 0.8321, 0.1365, 0.2346], ["P", "2a", 0.8292, 0.3556, 0.3659], ["S", "2a", 0.0524, 0.4567, 0.8591], ["S", "2a", 0.2018, 0.0715, 0.3388], ["S", "2a", 0.4757, 0.4519, 0.276], ["S", "2a", 0.649, 0.0689, 0.7574], ["S", "2a", 0.6759, 0.2262, 0.0384], ["S", "2a", 0.9667, 0.2328, 0.5529]], "relaxed_in": "r²SCAN+rVV10", "starting_structure": "a guess, made by putting other elements into another crystal's structure, and relaxing or resizing it with learned potentials"}, "values": {"host_band_gap_eV": 2.89, "stable_charges": [2, 0, -2], "transition_levels": [{"charges": "+2/0", "above_valence_band_eV": 0.36, "below_conduction_band_eV": 2.53}, {"charges": "0/-2", "above_valence_band_eV": 2.21, "below_conduction_band_eV": 0.69}]}, "ground_state": {"method": "r²SCAN+rVV10", "program": "our DFT code", "energy_above_hull_meV_per_atom": 19, "magnetic_order": "none"}, "notes_on_the_results": {"notes": ["Charges from +2 to −2 were calculated, in a supercell of 60 atoms whose images lie 9.8 Å apart. There, at one mean-value k-point, away from Γ, VASP relaxed 20 defect structures with PBEsol, and then, with r²SCAN+rVV10, the best at each charge that the defect held. A relaxation stops, often at its first step in the second functional, once it is predicted to gain under 4 meV more in the first or 8 meV in the second, and that gain is counted. One that runs out of steps may have up to 50 meV left. The size correction (after Kumagai and Oba) uses a static permittivity of 9 to 21 by axis. Of three sites it is on the one that is lowest at a charge of 0, by 0.00 and 0.03 eV in PBEsol. Its other charges were started only there, and on another site its levels may differ. Of the six sites that S has, only three were calculated.", "As the Fermi level rises through the gap, the defect's charge goes from +2 to 0, then −2. (+2/0) lies 0.36 eV above the valence-band top and 2.53 eV below the conduction-band bottom. It takes more than one electron at once (negative U), and there the charge +1 lies 0.23 eV higher. (0/−2) lies 2.21 eV above the valence-band top and 0.69 eV below the conduction-band bottom. It takes more than one electron at once (negative U), and there the charge −1 lies 0.85 eV higher.", "Counting from the valence-band top, the study from r²SCAN+rVV10's energies, in the same gap, has (+2/0) at 0.29 eV; (0/−2) at 2.08 eV.", "At a charge of 0, it has 1 P at 2.20 Å and 1 Ge at 2.66 Å, where S had 1 P at 2.04 Å and 1 Ge at 2.52 Å. At a charge of −2, it has 3 Ge at 2.49 to 2.59 Å, where S had 1 P at 2.04 Å and 1 Ge at 2.52 Å (of which 1 P is now 3.80 Å away), and lies 0.3 Å off the site, and one P atom has moved 1.5 Å away from the defect's site. At a charge of +2, it has 1 P at 2.27 Å and 1 Ge at 2.35 Å, where S had 1 P at 2.04 Å and 1 Ge at 2.52 Å, and lies 0.3 Å off the site, and one S atom has moved 1.0 Å towards the defect's site.", "In the study in r²SCAN, the last hole at a charge of +2 is bound hardly more deeply, if at all, than one that traps itself in the perfect crystal, which gains perhaps 0.23 eV with its self-interaction avoided. So it may belong or pass to the host, and that charge may not be stable. HSE06 often makes so wide a gap too narrow, by a few tenths of an eV or, in the widest, by over 2 eV, so levels may lie further from one edge or both than is given, and one just inside the true gap may be missed."], "on_the_method": {"known_error": "This sort of defect wasn't checked systematically, but donors' levels deeper than 0.1 eV were 0.3 eV from measured ones on average, and anion vacancies' 0.5 eV."}}, "run_times": {"this_property": ["Our DFT code, r²SCAN single point (20 atoms, 24 k-points): 17 s on 4 vCPUs (AMD EPYC).", "Our DFT code, r²SCAN single point (20 atoms, 90 k-points): 13 s on 16 vCPUs (AMD EPYC).", "Our DFT code, r²SCAN single point with band energies, 2 runs (20 atoms, 24 k-points): 14 s (bands at 33 k-points) and 28 s (bands at 75 k-points) on 16 vCPUs (AMD EPYC).", "Our DFT code, r²SCAN single point with band energies (20 atoms, 24 k-points, bands at 9 k-points): 22 s on 4 vCPUs (AMD EPYC).", "Our DFT code, HSE06 single point with band energies (20 atoms, 24 k-points, bands at 3 k-points): 5.4 min on 16 vCPUs (AMD EPYC).", "Our DFT code, r²SCAN single point with band energies (20 atoms, 54 k-points, bands at 4 k-points): 7 s on 16 vCPUs (AMD EPYC).", "Our DFT code, r²SCAN DFPT Γ-point phonons, permittivity and Born charges with their ground state (20 atoms, 36 k-points, further k-points of its own for the field's response): 91 s on 16 vCPUs (AMD EPYC).", "pydefect, finite-size charge corrections, 43 runs: 2 to 9 s each on 4 vCPUs (AMD EPYC), summing to 3.6 min.", "Its runs, timed or not, include those on the perfect crystal, and the semilocal search for the defect's structures."]}}